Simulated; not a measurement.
{"formula": "EuCd2", "space_group": "Imma", "property": "relaxed structure and formation energy", "method": {"name": "r²SCAN", "program": "dft", "known_error": "On alloys and other crystals with few anions or none in our tests, it missed measured formation enthalpies by 0.05 eV per atom and volumes by 1.5% on average. Its competing phases and elements may have used one too. Put on one zero, their energies agreed within 0.13 meV per atom in nine of ten, but about one magnetic run in fifty ended in another state."}, "notes": ["The hull is built from a list of measured and predicted phases of these elements, in the same method. Most of those were relaxed by a learned potential and then loosely by DFT, which in a few left the potential's cell as it was.", "The states at the Fermi level are averaged over about 0.1 eV.", "r²SCAN puts Eu's filled 4f levels too high, which narrows the gap of a compound of divalent Eu or closes it, and its volume can be 5% too small.", "r²SCAN can choose the wrong magnetic order in a metal."], "caution": "Some of these results are doubtful; see the notes after them.", "structure": {"cell": {"a": 5, "b": 7.787, "c": 8.435}, "sites": [["Eu", "4e", 0, 0.25, 0.0405], ["Cd", "8h", 0, 0.0492, 0.6656]], "relaxed_in": "r²SCAN", "before_relaxation": {"source": "a calculated one from the Materials Project", "space_group": "Imma", "cell": {"a": 5.045, "b": 7.795, "c": 8.425}, "sites": [["Eu", "4e", 0, 0.25, 0.0421], ["Cd", "8h", 0, 0.0528, 0.6649]]}}, "values": {"formation_energy_eV_per_atom": -0.38, "energy_above_hull_meV_per_atom": 0, "cohesive_energy_eV_per_atom": 1.82, "band_gap_eV": 0.0, "states_at_fermi_level_per_eV_per_atom": 0.74, "unenhanced_sommerfeld_coefficient_mJ_per_K2_per_mol_of_atoms": 1.74, "density_g_per_cm3": 7.62, "volume_Å3_per_atom": 27.37, "magnetic_order": "antiferromagnetic", "kind_of_order_is_decided_in_this_method": false, "net_moment_μB_per_formula_unit": 0.0, "dimensions_of_bonding": 3, "is_polar": false, "nearest_neighbours_Å": {"Cd–Cd": 2.88, "Eu–Cd": 3.4}, "neighbours": {"Eu": "12 Cd at 3.40 to 3.58 Å and 2 Eu at 3.95 Å", "Cd": "4 Cd (2 at 2.88, 1 at 2.90 and 1 at 3.13 Å) and 6 Eu at 3.40 to 3.58 Å"}, "lowest_mixture_of_other_formulas": [{"formula": "EuCd3", "space_group": "Pnma", "share_of_atoms": 0.667, "formation_energy_eV_per_atom": -0.329, "structure_is_by_analogy": true}, {"formula": "EuCd", "space_group": "Pm-3m", "share_of_atoms": 0.333, "formation_energy_eV_per_atom": -0.394, "structure_is_from": "the Materials Project"}], "energy_above_that_mixture_meV_per_atom": -29}, "notes_on_the_results": {"notes": ["DFT reaches this structure both by itself and after a learned potential has taken the relaxation's first steps. No distortion of lower symmetry was looked for, except any that an order of spins or orbitals brings, so the crystal may be unstable against one.", "The formation energy is relative to distorted bcc Eu (antiferromagnetic in r²SCAN) and hcp Cd.", "Another structure of this formula, one built by analogy in space group P6/mmm, lies 5 meV per atom above the crystal, which counts as a tie, and its volume is about 2% smaller.", "The relaxed crystal is itself among the listed phases, one from the Materials Project, and the Materials Project or the COD lists a sample in its space group.", "The magnetic order is undecided, since the lowest states are too close to rank with confidence."]}, "run_times": {"relaxation_and_ground_state": ["r²SCAN single point, 6 runs (6 atoms, spin-polarised): from 12 s (72 k-points) to 42 s (288 k-points, light settings) on 4 vCPUs (AMD EPYC), summing to 2.2 min.", "r²SCAN single point, 10 runs (spin-polarised): from 10 s (12 atoms, 144 k-points, light settings) to 27 s (12 atoms, 160 k-points, light settings) on 16 vCPUs, summing to 2.7 min.", "r²SCAN relaxation, 3 runs (6 atoms, spin-polarised): from 14 s (256 k-points, 4 steps) to 22 s (288 k-points, 7 steps) on 16 vCPUs (AMD EPYC), summing to 55 s.", "r²SCAN relaxation (6 atoms, 96 k-points, spin-polarised, 3 steps): 24 s on 4 vCPUs (AMD EPYC).", "r²SCAN single point with band energies (6 atoms, 576 k-points, bands at 224 k-points, spin-polarised): 45 s on 16 vCPUs (AMD EPYC).", "Together these used 80 vCPU-minutes."]}}